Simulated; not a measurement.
{"series": "As in place of P at the dislocations of BP", "what_changes": "the dislocation", "about": "These values are gathered from the members' own records, and the series may have further members that aren't given here. A pair of members is compared in the methods that have both. The methods disagree on it if two put it in opposite orders, each by more than any stated margin, and it's otherwise too close to tell if one is within that margin. Signs are counted likewise. A percentage is null where the mean size is within the margin. Agreement between methods doesn't show that they're right.", "quantities": [{"quantity": "the binding energy at the best place found, with the Fermi level at mid-gap unless a note says otherwise, in eV (positive for attraction)", "methods_and_checks": ["Plane-wave PAW DFT, on periodic arrays of dislocations 1 to 4 nm apart. r²SCAN relaxed the structures, and the other methods are single points. This kind of calculation missed its small check against measurements. In Si, r²SCAN binds neutral O 44% and neutral B 90% more strongly than measured, and neutral Au 53% more weakly, though measurements average over sites. A weaker check of sites, mostly against images of nitride alloys, passed with 9 of 10: in eight cases in GaN, AlN and diamond (four from one experiment) r²SCAN puts the solute on the observed side of the core, as its size alone would, and in GaN it picks the dislocation that gathers more Al, but not the one that gathers more Mg. Binding energies in other hosts, and the charge levels, are unchecked."], "members": [{"member": "30° Shockley partial (B core)", "r²SCAN": 0.23, "HSE06": 0.24, "dielectric-dependent r²SCAN hybrid": 0.24}, {"member": "30° Shockley partial (P core)", "r²SCAN": 0.2, "HSE06": 0.2, "dielectric-dependent r²SCAN hybrid": 0.2}], "agreement": {"margin": 0.03, "all methods": {"on_each_member's_sign": {"agree": 2, "disagree": 0}, "on_each_pair's_order": {"agree": 0, "disagree": 0, "too_close_to_tell": 1}}, "HSE06 against r²SCAN": {"on_each_member's_sign": {"agree": 2, "disagree": 0}, "on_each_pair's_order": {"agree": 0, "disagree": 0, "too_close_to_tell": 1}, "mean_difference": 0.005, "mean_absolute_difference_as_percent_of_the_mean_size": 2.3, "mean_absolute_difference_in_changes_between_members_as_percent_of_their_mean_size": null}, "dielectric-dependent r²SCAN hybrid against r²SCAN": {"on_each_member's_sign": {"agree": 2, "disagree": 0}, "on_each_pair's_order": {"agree": 0, "disagree": 0, "too_close_to_tell": 1}, "mean_difference": 0.005, "mean_absolute_difference_as_percent_of_the_mean_size": 2.3, "mean_absolute_difference_in_changes_between_members_as_percent_of_their_mean_size": null}}}]}